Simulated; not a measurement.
{"formula": "CaLaCu2", "space_group": "Fm-3m", "property": "Bader charges", "method": {"name": "r²SCAN, with Bader's analysis of the density", "program": "our DFT code", "known_error": "In our tests on over 100 crystals, our DFT code's and VASP's mean charges of an element differed by 0.01 e in the median, and by about 0.3 e at most, in perchlorates, where our DFT code's match a calculation with all the electrons."}, "notes": ["A Bader charge is not an oxidation state: in a salt it's usually smaller, and in an alloy it also counts how the atoms share the space.", "Our own script averages the atoms' charges, and gives any maximum of the density on a bond between two like atoms of a non-metal or metalloid to those atoms.", "Electrons between the atoms, as in an electride, count as an atom's unless the density has a maximum there."], "caution": "The crystal's structure or ground state is in some doubt; see the notes after the results.", "structure": {"cell": {"a": 7.168}, "sites": [["Ca", "4a", 0, 0, 0], ["La", "4b", 0.5, 0.5, 0.5], ["Cu", "8c", 0.25, 0.25, 0.25]], "relaxed_in": "r²SCAN", "starting_structure": "a calculated one from the Alexandria database"}, "values": {"mean_charges_e": {"Ca": 1.28, "La": 1.19, "Cu": -1.24}, "mean_basin_volumes_Å3": {"Ca": 14.6, "La": 24.6, "Cu": 26.5}}, "ground_state": {"method": "r²SCAN", "program": "our DFT code", "energy_above_hull_meV_per_atom": 50, "magnetic_order": "none"}, "notes_on_the_results": {"notes": ["The remaining notes are on the crystal's structure and ground state.", "Another structure of this formula, one built by analogy with a form of LaEuCu₂, in space group P2_1/m, lies 46 meV per atom below the crystal."]}, "run_times": {"this_property": ["Our DFT code, r²SCAN single point with Bader charges (4 atoms, 13×13×13 k-mesh): 15 s on 4 vCPUs (Intel Xeon)."]}}